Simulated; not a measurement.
{"defect": "interstitial H", "place": "0.4 Å into the monolayer MoS₂ from interface 2, monolayer MoS₂ over amorphous HfO₂", "stack": "amorphous HfO₂ on monolayer MoS₂", "series": ["interstitial H in a stack of amorphous HfO₂ on monolayer MoS₂, by its depth at interface 2, monolayer MoS₂ over amorphous HfO₂"], "model": "The clean cell has 198 atoms and is 12.7 × 11.0 Å in the plane. It repeats 6 Å of monolayer MoS₂ and 13 Å of amorphous HfO₂, with no vacuum. The periodic stack alternates unstrained monolayer MoS₂ with amorphous HfO₂, whose outermost O atoms are 11 Å apart, across van der Waals gaps. One S atom has a weak bond of 2.9 Å to an exposed Hf. The oxide's faces have 2.9 hydroxyl groups per nm². The oxide was melted and quenched alone, between flat walls, on the learned potential NEP89, and then annealed on the learned potential PET-MAD, while a restraint kept the film from polarising along the normal. This one was chosen from 8 that r²SCAN+rVV10 relaxed, by their energies, gaps, built-in fields and odd coordinations. r²SCAN+rVV10 aged it by keeping whichever of 252 local disturbances lowered it without ordering the glass further, and relaxed its atoms and its period. It is one model of many possible local structures.", "method": "Plane-wave PAW DFT in our DFT code, with waves that fade out about a cutoff of 510 eV and end at 561, the one k-point (¼, ¼, ¼) and 0.01 eV of Gaussian smearing. The meta-GGA r²SCAN and the screened hybrid HSE06 each relaxed all the atoms, at a fixed lattice. In this stack r²SCAN has rVV10 and HSE06 has D3(BJ), and the others have no dispersion. In the model that corrects for periodic images, the sheet has its bulk crystal's permittivities over one layer's spacing, and a further 0.6 Å of vacuum, with smoothed edges, parts it from the insulator on each side. That width was fitted to the far atoms' potentials in 58 charged states of such stacks with glasses, and in five with h-BN. The learned potential PET-MAD, which knows no charge, relaxed 72 starts near this site and proposed 32 forms. Rough neutral single points, and then the relaxed states' orbitals, suggested which charges could be stable with the Fermi level between about -0.9 and 3.7 eV on HSE06's scale below. No charge past ±4 was tried, nor past ±2 in a cell that differs from the clean one only by an O atom or an added H. r²SCAN relaxed the likeliest forms, and some that were built by rule, with the charge +1, 0 or −1. In each charge that it held, it also relaxed any new form among the lowest two that another learned potential found from those forms and 32 or more distortions. That search had two rounds, whose starts and forms are counted together, repeats included. The second had more and other distortions, and handed up to twice as many forms to r²SCAN. HSE06 relaxed the lowest of them and further starts, with the charge +1, 0 or −1. Each charge's lowest state was then solved again, in every functional, with a free spin and a search for lower electronic states. A charge counts only if it stays at the defect. Its periodic images are removed by this study's own solution of Komsa and Pasquarello's model, with a Gaussian charge and a fitted dipole between layers of calculated permittivity, lined up at the far atoms. As a check, HSE06 relaxed each state again in a cell of twice the area, without that search. A layer's band edges are calculated apart, in the same functional on a k-mesh, and lined up by the potential at its inner atoms. They are the bulk material's, and lack a thin layer's confinement, though a monolayer's are those of the lone sheet. A crystal's have r²SCAN's shift from spin–orbit coupling, which nothing else has, and a glass's lie in the tails of its bands. No energy has vibrations or temperature.", "known_errors": "Against 10 measured levels of dangling bonds at Si and SiC under SiO₂, HSE06 was 0.58 eV off on average (28% of the gap). That failed our check, as it did no better between like cases than predicting no change. On Si its +1/0 levels were on average 0.31 eV too low (28%), and its 0/−1 levels 0.13 eV too high (12%). On SiC those of a C adatom over a second-layer C, which may not be the measured centre, were 2.01 eV too high (62%). Against 46 measured levels of main-group defects in bulk crystals, placed in the middle of such stacks' channels, HSE06 gave a value for 43, and was 0.13 eV off on average (7% of the gap). That missed our marks, but beat predicting no change between like cases. Against 24 measured levels of transition metals placed likewise, HSE06 was 0.18 eV off on average (13% of the gap). That passed our check. Against 9 measured levels in insulators, which are less surely assigned, HSE06 gave a value for 7, and was 0.54 eV off on average (8% of the insulator's calculated gap), mostly too low. That missed our marks, but beat predicting no change between like cases. Against 36 measured valence offsets at insulators, HSE06 was 0.73 eV off on average (36% of their size), mostly too low. That missed our marks, but beat predicting no change between like cases. HSE06's isotropic hyperfine couplings were a median of 22% from 9 measured ones. That missed our marks, but beat predicting no change between like cases. A 4×4 k-mesh moved r²SCAN's formation energies of seven defects by up to 0.03 eV (about 1%) in a stack on Si that is 12 Å wide, and a Si vacancy's by 0.18 eV (about 5%) in one of 11 Å. The search for forms had one round unless the method says two, and it can miss a lower one, above all in a glass. After one round, a harder search put some charge over 0.1 eV lower in r²SCAN in 18 of 70 random defects, by 0.55 eV on average (19% of those formation energies) and up to 1.3. After two, a third round did so in 8 of 50 others, by 0.47 eV on average (23% of those formation energies) and up to 1.0. A state with fewer than two unpaired electrons had our DFT code's light search for lower electronic states, and its standard one lowered none of 180 such states. In 139 defects, VASP's r²SCAN levels on the same structures differed by 0.02 eV on average (0.8% of the first layer's HSE06 gap).", "notes": ["At a level outside the gap of monolayer MoS₂, one of the two charges would in time give its carrier to those bands. It stays at the defect here, since this thin cell's gap is wider or its own atoms hold it."], "conventions": "Edges, levels and orbitals count from each functional's own valence edge of monolayer MoS₂, where that layer comes nearest to the defect. A formation energy has the Fermi level there, and exchanges atoms with H₂ molecules. Atoms keep their numbers in the clean stack. The near atoms' places count from the defect's centre, with z across the layers. Each is at its periodic image nearest that, so a bond may cross the cell's edge. An IAO charge is an atom's charge in our DFT code's intrinsic atomic orbitals. A distortion leaves out any shift of the whole sheet against the film.", "band_edges_eV": {"HSE06": {"monolayer MoS₂": {"valence": 0.0, "conduction": 2.12}, "amorphous HfO₂": {"valence": -0.91, "conduction": 4.64}}, "HISS": {"monolayer MoS₂": {"valence": 0.0, "conduction": 2.14}, "amorphous HfO₂": {"valence": -1.33, "conduction": 5.02}}, "TASK": {"monolayer MoS₂": {"valence": 0.0, "conduction": 1.76}, "amorphous HfO₂": {"valence": -0.42, "conduction": 4.9}}, "r²SCAN": {"monolayer MoS₂": {"valence": 0.0, "conduction": 1.73}, "amorphous HfO₂": {"valence": -0.51, "conduction": 3.91}}}, "lowest held charges as the Fermi level rises through the gap of monolayer MoS₂": {"HSE06": ["+1"], "HISS": ["+1"], "TASK": ["+1"], "r²SCAN": ["+1"]}, "charge_transition_levels": [{"charges": "+1/0", "eV": {"HSE06": 4.3, "HISS": 4.45, "TASK": 4.08, "r²SCAN": 3.82}, "against monolayer MoS₂": {"over the conduction edge": ["HSE06", "HISS", "TASK", "r²SCAN"]}, "in_HSE06": {"both_charges_can_be_the_lowest": false, "mass_weighted_distortion_angstrom_root_u": 8.2, "note": "The two charges differ in their bonds, so the distortion and any relaxation energy include that rebonding, which may have a barrier.", "from the edges of monolayer MoS₂, eV": {"over_valence": 4.3, "under_conduction": -2.18}, "from the edges of amorphous HfO₂, eV": {"over_valence": 5.21, "under_conduction": 0.34}, "at the fixed atoms of charge 0": {"vertical_level_eV": 0.67, "relaxation_energy_eV": 3.63}, "eV in a cell of twice the area": 4.27}}, {"charges": "+1/−1", "eV": {"HSE06": 3.01, "HISS": 3.14, "TASK": 2.89, "r²SCAN": 2.64}, "against monolayer MoS₂": {"over the conduction edge": ["HSE06", "HISS", "TASK", "r²SCAN"]}, "in_HSE06": {"both_charges_can_be_the_lowest": true, "mass_weighted_distortion_angstrom_root_u": 8.4, "note": "The two charges differ in their bonds, so the distortion and any relaxation energy include that rebonding, which may have a barrier.", "from the edges of monolayer MoS₂, eV": {"over_valence": 3.01, "under_conduction": -0.89}, "from the edges of amorphous HfO₂, eV": {"over_valence": 3.93, "under_conduction": 1.63}, "eV in a cell of twice the area": 3.02}}, {"charges": "0/−1", "eV": {"HSE06": 1.73, "HISS": 1.82, "TASK": 1.69, "r²SCAN": 1.45}, "against monolayer MoS₂": {"in the gap": ["HSE06", "HISS", "TASK", "r²SCAN"]}, "in_HSE06": {"both_charges_can_be_the_lowest": false, "mass_weighted_distortion_angstrom_root_u": 1.9, "from the edges of monolayer MoS₂, eV": {"over_valence": 1.73, "under_conduction": 0.39}, "from the edges of amorphous HfO₂, eV": {"over_valence": 2.64, "under_conduction": 2.91}, "at the fixed atoms of charge 0": {"vertical_level_eV": 1.97, "relaxation_energy_eV": 0.25}, "eV in a cell of twice the area": 1.78}}], "U = E(q+1) + E(q−1) − 2E(q), in eV, by q": {"0": {"HSE06": -2.57, "HISS": -2.63, "TASK": -2.39, "r²SCAN": -2.37}}, "charge_states": [{"charge": "+1", "formation_energy_eV": {"HSE06": -2.83, "HISS": -2.98, "r²SCAN": -2.28}, "in_HSE06": {"net_spin_moment_mu_B": 0, "atoms": [{"atom": "H199", "bonds_angstrom": {"O149": 0.961}, "iao_charge": 0.36}, {"atom": "Hf68", "bonds_angstrom": {"O165": 2.002, "O125": 2.023, "O177": 2.086, "O103": 2.118, "O146": 2.121, "O184": 2.138}, "iao_charge": 1.5, "iao_charge_in_the_clean_stack": 1.52}, {"atom": "O149", "bonds_angstrom": {"H199": 0.961, "Hf90": 2.141, "Hf66": 2.18}, "bond_angles_degrees": [103.3, 117.9, 128.8], "iao_charge": -0.78, "iao_charge_in_the_clean_stack": -0.79}], "new_bonds_angstrom": {"O149–H199": 0.96}, "broken_bonds_angstrom": {"Hf68–O149": 3.35}, "largest_move_of_a_host_atom_angstrom": {"within 5 Å": 0.86, "beyond": 0.38}, "included_correction_for_periodic_images_eV": 0.04, "near_atoms_angstrom": {"S5": [-1.06, -0.77, 1.15], "S14": [0.52, 1.99, 1.13], "S11": [2.09, -0.77, 1.16], "O140": [1.14, 1.14, -2.2], "Hf90": [0.71, -0.75, -2.71], "H199": [0.29, -2.89, -0.89], "Mo12": [-1.06, 1.08, 2.67], "O165": [-1.29, -1.04, -2.75], "Mo9": [0.51, -1.67, 2.72], "O149": [0.71, -2.64, -1.72], "S44": [-2.65, 1.99, 1.12], "O158": [2.75, -0.73, -2.08], "Mo23": [2.1, 1.07, 2.67], "S3": [0.5, -3.51, 1.2], "H198": [-3.73, 0.1, -1.36], "Hf76": [0.26, 2.93, -2.78], "Mo41": [-2.65, -1.65, 2.7], "Hf68": [-2.32, -2.71, -3.16], "O146": [-1.23, -4.41, -2.51], "Hf66": [0.65, -4.08, -3.36], "O125": [-3.64, -3.56, -1.89], "O184": [-0.89, -3.06, -4.7], "O177": [-3.11, -1.43, -4.61], "O103": [-3.13, -4.31, -4.28]}}, "change of HSE06's formation energy in a cell of twice the area, eV": 0.03, "higher_forms_without_the_electronic_search": {"r²SCAN": [{"eV_higher": 0.54, "net_spin_moment_mu_B": 0, "new_bonds_angstrom": {"Hf80–O147": 2.56, "O140–H199": 0.97}, "broken_bonds_angstrom": {"Hf85–O140": 3.28}}]}}, {"charge": "0", "formation_energy_eV": {"HSE06": 1.46, "HISS": 1.48, "r²SCAN": 1.54}, "in_HSE06": {"net_spin_moment_mu_B": 1, "atoms": [{"atom": "H199", "bonds_angstrom": {"S5": 1.379}, "iao_charge": 0.08}, {"atom": "Mo41", "bonds_angstrom": {"S4": 2.358, "S33": 2.367, "S30": 2.374, "S34": 2.392, "S31": 2.394, "S5": 2.724}, "iao_charge": 0.4, "iao_charge_in_the_clean_stack": 0.41}], "new_bonds_angstrom": {"S5–H199": 1.38}, "largest_move_of_a_host_atom_angstrom": {"within 5 Å": 0.29, "beyond": 0.18}, "hirshfeld_spins": {"Mo41": 0.69, "S5": 0.11}, "hyperfine_couplings_MHz": [{"atom": "H199", "isotope": "H-1", "isotropic": 204.1, "principal_values": [203.2, 203.3, 205.7]}, {"atom": "S5", "isotope": "S-33", "isotropic": 136.0, "principal_values": [124.8, 137.7, 145.5]}, {"atom": "Mo41", "isotope": "Mo-95", "isotropic": 40.8, "principal_values": [5.3, 34.7, 82.4]}, {"atom": "Mo1", "isotope": "Mo-95", "isotropic": -4.8, "principal_values": [-8.4, -4.3, -1.7]}], "localised_orbitals": [{"eV": 0.53, "spin": "up", "filling": 1.0, "share_on_the_near_atoms": 0.66, "largest_shares": {"Mo41": 0.37, "S5": 0.1, "H199": 0.07}}], "included_correction_for_periodic_images_eV": 0.0, "near_atoms_angstrom": {"H199": [0.0, 0.0, 0.0], "S5": [-0.87, -0.53, 0.93], "S14": [0.62, 2.18, 1.08], "S11": [2.21, -0.59, 1.12], "O140": [0.99, 1.04, -2.17], "Hf90": [0.6, -0.88, -2.78], "Mo12": [-0.98, 1.25, 2.59], "Mo9": [0.61, -1.51, 2.62], "O165": [-1.48, -0.79, -2.89], "O149": [-0.08, -2.64, -2.04], "O158": [2.61, -0.87, -2.0], "S44": [-2.59, 2.15, 1.06], "S3": [0.6, -3.36, 1.1], "Mo23": [2.19, 1.24, 2.64], "Hf76": [0.19, 2.86, -2.8], "H198": [-3.79, 0.02, -1.4], "Mo41": [-2.63, -1.53, 2.75], "S4": [-0.98, -0.57, 4.14], "S34": [-4.15, -0.62, 1.15], "S31": [-2.58, -3.31, 1.16], "S33": [-4.21, -0.56, 4.23], "S30": [-2.59, -3.39, 4.23]}}, "change of HSE06's formation energy in a cell of twice the area, eV": 0.0, "higher_forms_without_the_electronic_search": {"r²SCAN": [{"eV_higher": 0.25, "net_spin_moment_mu_B": 1, "new_bonds_angstrom": {"S14–H199": 1.35}, "broken_bonds_angstrom": {"S14–Mo23": 3.05}}, {"eV_higher": 0.33, "net_spin_moment_mu_B": 1, "new_bonds_angstrom": {"S44–H199": 1.36}}, {"eV_higher": 0.37, "net_spin_moment_mu_B": 1, "new_bonds_angstrom": {"S14–H199": 1.36}}]}}, {"charge": "−1", "formation_energy_eV": {"HSE06": 3.19, "HISS": 3.3, "r²SCAN": 2.99}, "in_HSE06": {"net_spin_moment_mu_B": 0, "atoms": [{"atom": "H199", "bonds_angstrom": {"S5": 1.4}, "iao_charge": 0.0}], "new_bonds_angstrom": {"S5–H199": 1.4}, "largest_move_of_a_host_atom_angstrom": {"within 5 Å": 0.34, "beyond": 0.25}, "included_correction_for_periodic_images_eV": -0.05, "near_atoms_angstrom": {"H199": [0.08, 0.0, -0.01], "S5": [-0.89, -0.54, 0.84], "S14": [0.56, 2.16, 1.05], "S11": [2.15, -0.61, 1.1], "O140": [1.03, 1.07, -2.21], "Hf90": [0.62, -0.87, -2.76], "Mo12": [-1.03, 1.19, 2.55], "Mo9": [0.53, -1.51, 2.59], "O165": [-1.46, -0.78, -2.89], "O149": [-0.06, -2.64, -2.05], "O158": [2.64, -0.86, -2.01], "S44": [-2.67, 2.11, 1.07], "Mo23": [2.12, 1.23, 2.61], "S3": [0.52, -3.38, 1.1], "H198": [-3.79, 0.07, -1.32], "Hf76": [0.22, 2.88, -2.79], "Mo41": [-2.69, -1.53, 2.83]}}, "change of HSE06's formation energy in a cell of twice the area, eV": 0.06, "higher_forms_without_the_electronic_search": {"r²SCAN": [{"eV_higher": 0.04, "net_spin_moment_mu_B": 0, "new_bonds_angstrom": {"S14–H199": 1.48}}, {"eV_higher": 0.46, "net_spin_moment_mu_B": 0, "new_bonds_angstrom": {"S14–H199": 1.34}, "broken_bonds_angstrom": {"S14–Mo23": 3.27}}, {"eV_higher": 0.58, "net_spin_moment_mu_B": 0, "new_bonds_angstrom": {"S44–H199": 1.35}, "broken_bonds_angstrom": {"Mo12–S44": 3.2}}, {"eV_higher": 0.64, "net_spin_moment_mu_B": 0, "new_bonds_angstrom": {"S14–H199": 1.34}, "broken_bonds_angstrom": {"Mo12–S14": 3.25}}]}}], "agreement_of_the_functionals": {"formation_energies_of_one_sign": "3 of 3"}, "run_times": ["r²SCAN relaxation in our DFT code, 29 runs (198 to 199 atoms): 98 to 874 s each on 16 vCPUs (AMD EPYC, AMD EPYC 9755, Intel Xeon, Intel Xeon 6975P-C).", "search of the defect's forms with the learned potential PET-MAD, 2 runs (199 atoms): 299 to 351 s each on 16 vCPUs (AMD EPYC).", "r²SCAN single point with a search for lower states in our DFT code, 4 runs (198 to 199 atoms): 356 to 980 s each on 16 vCPUs (AMD EPYC, AMD EPYC 9755).", "r²SCAN rough single points on the proposed forms in our DFT code, 5 runs (199 atoms): 113 to 343 s each on 16 vCPUs (AMD EPYC, Intel Xeon).", "relaxations with a learned potential, and not DFT, 6 runs (199 atoms): 6 to 18 s each on one shared H100.", "HSE06 relaxation in our DFT code, 4 runs (198 to 199 atoms): 648 to 2,260 s each on 16 vCPUs (AMD EPYC, AMD EPYC 9755, Intel Xeon 6975P-C).", "HSE06 single point with a search for lower states in our DFT code (198 atoms): 58 s on one H200.", "HSE06 single point with a search for lower states in our DFT code, 5 runs (199 atoms): 1,241 to 2,352 s each on 32 vCPUs (AMD EPYC).", "HISS single point with a search for lower states in our DFT code, 3 runs (199 atoms): 1,462 to 7,199 s each on 32 vCPUs (AMD EPYC, Intel Xeon).", "HISS single point with a search for lower states in our DFT code (198 atoms): 92 s on one H100.", "TASK single point with a search for lower states in our DFT code, 4 runs (198 to 199 atoms): 340 to 955 s each on 16 vCPUs (AMD EPYC, Intel Xeon).", "HSE06 relaxation in our DFT code (396 atoms): 50 s on one H200.", "HSE06 relaxation in our DFT code, 3 runs (397 atoms): 59 to 106 s each on one H100."]}